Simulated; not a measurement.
{"film": "Co", "face": "Co(0001)", "precursor": "CoCp(CO)2", "co_reactants": ["H2O"], "abbreviations": {"CpH": "cyclopentadiene, C5H6", "Cp": "cyclopentadienyl, C5H5"}, "about": "A calculated cycle of thermal atomic layer deposition (ALD), in growth on one face of the film itself, so it says nothing of nucleation on another material. Its values are calculated, and use a measurement only where they say so. The precursor and the process may never have been tried, and volatility wasn't calculated. * marks an adsorbed species, (g) a gas and (s) a solid. Formulas show which atoms are joined, and no multiple bonds.", "caveat": "In rev-vdW-DF2's tests of this slab with Cl, CO and an adatom, a finer k-mesh than the energies' moved an energy of adsorption by up to 0.02 eV (1.2%), a wider cell (where the site was the same) by 0.01 eV (0.7%), and more held layers by 0.02 eV (0.9%), where the percentages are of those energies' mean size. r²SCAN+rVV10 makes the clean slab a stronger magnet than rev-vdW-DF2 does (1.80 μB an atom against 1.67), and can stand apart on it: counted from CH₄ and H₂, it puts a C atom 0.67 eV higher, against at most 0.13 on the pure metals without spin.", "series": ["Thermal ALD on Co(0001) with H2O, in which the metal's precursor changes", "Thermal ALD on Co(0001) from CoCp(CO)2, in which the co-reactant changes", "Thermal ALD from CoCp(CO)2 and H2O, in which the film or its face changes"], "conditions": "CoCp(CO)2 at 10 Pa for 2 s, then H2O at 100 Pa for 10 s, each followed by 5 s in vacuum.", "method": {"slab": "The slab was cut from the crystal at rev-vdW-DF2's lattice (a = 2.478, c = 4.003 Å), and is 6.0 Å thick, with its lowest 50% of atoms held. It's a magnet in rev-vdW-DF2, with up to 1.7 μB on an atom, and the learned potentials that proposed its structures take no spin.", "dft": "Plane-wave PAW DFT in our DFT code. Each adsorbed fragment and each step was calculated alone on a slab about 11 to 14 Å wide. Learned potentials proposed poses and paths, and rev-vdW-DF2 gave the structures and the adsorbates' harmonic vibrations. r²SCAN+rVV10, optB88-vdW and RPBE are single points on those. optB88-vdW is close kin to rev-vdW-DF2, so their agreement shows little. RPBE has no dispersion, and can leave a molecule unbound on those structures, which acts as a false barrier to its landing, so its kinetics means little for bulky precursors.", "network": "The steps were listed by rule: the loss of each ligand, the scissions of small fragments, chosen transfers of H and of ligands, and the ways to volatile products. A step outside that list may be faster. A metal complex or silane that any of our cycles doses is taken only in the pose in which it lands, even where a step makes it on the face. Some have a form that is lower by 0.2 to about 2 eV, so such a step can be far too slow. A larger ligand breaks down only by the one or two routes that a rough search with the learned potential PET-MAD found easiest, and takes H in one order. That choice matters: for one Ru precursor, adding other cycles' carbon fragments cut the growth 7 to 600 times, and the precursor's own deposition thousands of times.", "rates": "Harmonic transition-state theory, on the adsorbates' own modes less a saddle's lowest, with those under 50 cm⁻¹ raised to that, and ideal gases with their full entropy. There's no tunnelling, and equivalent paths count once. Diffusion and a molecule's landing in its adsorbed state are assumed to have no barrier. An atom joins or leaves a solid, with no barrier, as a bare adatom. On a flat face a lone one usually lies well above the solid, so the last ligand may leave more easily at a real step or island. A metal atom can also do so with one of the face's O, as at a kink, and in a further run with one halogen. Either can give etching, which may or may not be real. Where DFT's layers of a compound film's own elements, or of Al or Zn, gather into islands, atoms also pass straight between those and the solids, which can speed etching as well as growth, though a step's values are a lone adatom's. Other atoms first have to leave theirs.", "simulation": "Our own mean-field rate equations, with 15 sites a nm² and nothing fitted to measurements, ran from the clean face for up to 100 cycles. Residues can go on building up for thousands, so even a growth that isn't marked as still changing may later fall, or stop. By-products never return, one with a metal, Si or B but no C or H leaves no faster than its vapour pressure in that functional allows (where it isn't also a reactant, and the calculated solids and 100 Pa of O2 can make it up; RPBE's is often many powers of ten above the others', and can give false etching), and the face keeps its structure. In a cycle, residues stay on top and block the face, and a solid that their chemical potentials favour is only noted. The precursor was also run by itself, on the steps that all its cycles on this face share, and once more with its metal's carbides, nitrides, oxides and phosphides free to grow and one atomic layer of the film within reach. Any carbon of its own can also become graphite, with no barrier, in a third such run, and in no other. In those three its own O, and its N except on a nitride, are crowded as its other fragments are. No other solid has a surface of its own, so the model can miss the growth of an oxide that ends a real window. The cycles ended sooner only where they repeated exactly, or were very slow to integrate. Any others are marked as still changing if their deposit varied by over 5% plus 0.005 atoms a nm² in the last 30, unless they swing. A swing's mean can depend on the time steps. Bare foreign adatoms that are under 1e-20 a site name no solid, unless the face also holds islands of them, or bare carbon chains.", "crowding": "A fragment's binding weakens as in DFT's layers of it, or of one with the same two or more atoms other than H, and steeply beyond the densest, which a small cell can make too sharp for a large ligand. Any other, and NH3, is raised by the layer's spreading pressure times its van der Waals footprint, and if it's volatile by at most its binding. Any attraction in DFT's layers is left out, unless single atoms gather into islands. A gas with a calculated vapour pressure counts as volatile above 1e-4 Pa, a sharp switch that can itself start or stop the growth. Only this cycle's own layers lend their curves, so another cycle on this face may crowd the same fragment differently. A molecule that may lie on top of the layer takes almost no room, so one that evaporates slowly can pile up past a layer. A metal complex's saddle is raised as its reactants are, and any other by the mean of its two sides. There are no hydrogen bonds between unlike species, so NH3 and H2O are hindered too much. In 5678 of our rev-vdW-DF2 calculations of a fragment or a saddle in a layer of another, made after this rule was chosen, the mean rise was 0.52 eV, and 0.80 eV by this rule, whose mean error was 0.50 eV (77% of the rises' mean size). 40% of those layers were of O, CO, Cl or F, and 75% on pure metals. A full layer can jam, since a step's products need their whole size in it, which can give a false lack of growth. Growth can be very sensitive to those sizes: making one residue 7% smaller cut one cycle's a hundredfold, and giving fragments that differ only in H their own sizes, in place of one, moved some onsets by over 200 K, in several functionals alike. The model also assumes that H crowds only H, that bare metal atoms crowd only each other, that a co-reactant's own O, N, halogen, Si, B, Al or Zn species crowd only each other (but for O beside a halide or oxide precursor), and that all the rest crowd each other. In DFT's layers those groups do crowd each other. The assumption stands in for a real layer's defects and for reactions on top of it, so the groups' amounts can add up to more than a real face holds. One further run has a single group. Where a layer was calculated in two cells, and its lone fragment binds more strongly in the wider one than in the narrower, that gain is left out, as is any smaller repulsion."}, "checks_against_measurements": ["This model missed our pass mark against published processes (70% of each outcome right, and temperatures within 50 K, better than guessing their median and 75% in order). So did an earlier version, whose cases guided its changes. It ran at its own doses, on flat faces, and is fitted to no case, but wasn't built blind to any. Growth counted, self-limited or not, at any temperature that the paper tried, unless one foreign solid stayed favoured. The figures are rev-vdW-DF2's. Its new cases are too few for a pass. Of 6 processes that grew the metal, it grew it in 3, but all of those are just old cases with one more dose. In 6 that grew an oxide or a nitride, it grew no metal, but nothing else either. For 7 precursors, its temperatures of decomposition were a mean 219 K from the published ones (42% of the absolute temperature; +162 K with its sign), or 120 K (23%; +40 K) if their carbon can become graphite, against 85 K for guessing their median. Many of the published ones are only upper bounds, and one is disputed. On the old cases, which are no test of the changes, it grew the metal in 19 of the 24 that did (RPBE in 4, and rev-vdW-DF2 in 2 if every adsorbate crowds every other), and wrongly in 3 of the 11 that didn't. It was off by 78 K (16%; +58 K) in 18 lowest reported temperatures of growth, against 47 K for guessing, and by 267 K (50%; +255 K) in 8 of decomposition, or 126 K (24%; +37 K) with graphite, against 86 K. Temperatures outside 50 to 650 °C count as those ends, and without graphite 9 of the 15 precursors didn't decompose below 650 °C. Most of the processes that grew the metal burn the ligands of Ru, Rh or Ir, and none confirms the model's growth from a chloride, or of a silicide or an aluminide.", "The model also missed our pass mark on published processes for Co, Cu, Ni, Pt, W and four nitrides, with no silicide or aluminide among them. They were listed beforehand, but the model was then changed after runs on closely related cycles, and a few weren't calculated. In rev-vdW-DF2 it grew the metal in 13 of 15 that did (7 if every adsorbate crowds every other, and 4 in RPBE), though two of those were only a Cu precursor's own decomposition. The count stayed at 13 until more of nitrogen's steps were added, which made it 14, but that came after these results had been seen, so the gain is no test. It grew the metal in just 2 of 12 more that had been set aside as poorer tests. It grew a conducting nitride in 2 of 10 that did, and only from 450 °C. Of 28 that gave an oxide, another nitride or nothing, it wrongly grew the conductor in 11 (4 with that crowding), and nothing in 14. With O₂ or O₃ as the only co-reactant, all 12 processes of Co, Cu, Ni and W really gave oxides, but it gave the metal in 7. It was off by a mean 122 K (23% of the absolute temperature; +89 K with its sign) in 11 lowest reported temperatures of growth, most of all on the nitrides, against 79 K for guessing their median. In 11 temperatures of decomposition, many only bounds and none on Cu or Ni, it was off by 264 K (51%; +264 K), or 135 K (26%; +84 K) with graphite, against 66 K. Those figures count as 650 °C the 2 that didn't grow below that, and the 7 that didn't decompose (1 with graphite).", "Against the tabulated enthalpies of 26 whole reactions of 12 precursors (halides, carbonyls and RuO₄), for each molecule of precursor, the mean absolute error was 1.57 eV (47% of the mean size) in rev-vdW-DF2, 1.59 (47%) in r²SCAN+rVV10, 1.94 (57%) in optB88-vdW and 1.76 (52%) in RPBE. Every one was too far uphill in every method, so the methods' spread doesn't show this error. VASP repeated three of them in all but RPBE, and was a further 0.05 to 0.36 eV uphill (2% to 13% of the error). In rev-vdW-DF2, 93 differences between them of over 0.3 eV (5.1 on average) were 15% off, and 95% had the right sign. So rev-vdW-DF2 missed our pass mark (0.5 eV and 15%). For 3 that burn two precursors' ligands, the mean absolute error was 5.53 eV (8.9% of the mean size) in rev-vdW-DF2, 4.46 (7.1%) in r²SCAN+rVV10, 5.67 (9.1%) in optB88-vdW and 4.88 (7.8%) in RPBE. So rev-vdW-DF2 missed our pass mark (the same).", "Against 15 barriers of small molecules on Ru, Rh, Ir and NiAl, derived from measurements (three are those of functionals that match molecular beams, one of them RPBE), the mean absolute error was 0.41 eV (46% of the mean size) in rev-vdW-DF2, 0.50 (55%) in r²SCAN+rVV10, 0.35 (39%) in optB88-vdW and 0.16 (18%) in RPBE. On average rev-vdW-DF2 put the 7 from the gas 0.56 eV (77%) too low, the 5 splittings on the surface 0.29 eV (31%) too low and the 3 recombinations 0.28 eV (22%) too high. In rev-vdW-DF2, 29 differences between them of over 0.2 eV (0.87 on average) were 58% off, and 86% had the right sign. So rev-vdW-DF2 missed our pass mark (0.2 eV and 25%, with differences under 50% off and 85% right in sign). RPBE met it. Trends between faces are barely tested. No measured case had a halogen, a precursor or a large ligand, or was on Mo or a silicide.", "Against 9 binding energies of H, O and small molecules on Ru, Rh and Ir, derived from measurements, the mean absolute error was 0.33 eV (29% of the mean size) in rev-vdW-DF2, 0.49 (43%) in r²SCAN+rVV10, 0.33 (29%) in optB88-vdW and 0.29 (25%) in RPBE. In rev-vdW-DF2, all of them were too strong. RPBE's error is mostly that of NH₃ and two alkanes, which it binds too weakly or not at all. In rev-vdW-DF2, 7 differences between them of over 0.2 eV (0.61 on average) were 25% off, and 100% had the right sign. So rev-vdW-DF2 missed our pass mark (0.2 eV and 25%, with differences under 50% off and 85% right in sign). Trends between faces are barely tested. No measured case had a halogen, a precursor or a large ligand, or was on Mo or a compound."], "this_network": {"fragments": 70, "steps": {"with a saddle": 93, "with no saddle on their lowest proposed path": 2, "with an estimated top": 4}, "layers": 12}, "how_steps_are_given": "Each functional's list is the reaction energy and the barrier (electronic, in eV), and log10 of the rate constant per second at 200, 300 and 400 °C. All are for the bare face, and count from reactants that lie apart, so crowding changes them. A rate is the constant times each reactant's coverage, and a landing's is for one site at its dose's pressure. The bonds and the prefactor are rev-vdW-DF2's, and the prefactor goes with the electronic barrier at 300 °C. The lists of fastest steps rank only scissions, chosen transfers and desorption, and not additions or most other reverse steps, which may be faster.", "cycle": {"simulation": "rev-vdW-DF2's at 350 °C", "outcome": "self-limited growth", "its last cycle's balance for each Co atom, to two figures, without traces but with side reactions, which an endless supply of gas can make huge": "CoCp(CO)2(g) + 11 H2O(g) → Co(s) + 5.8 CO2(g) + 1.1 CO(g) + 13 H2(g)", "route": "One closed route along that cycle's net flows, for one unit of Co. Others run beside it, so its net reaction needn't be the balance.", "net": {"reaction": "CoCp(CO)2(g) + 12 H2O(g) → Co(s) + 7 CO2(g) + 29/2 H2(g)", "electronic energy, and free energy at 200, 300 and 400 °C with each gas at 1 bar, in eV": {"rev-vdW-DF2": [4.13, -2.45, -3.3, -4.19], "r²SCAN+rVV10": [5.05, -1.53, -2.38, -3.27], "optB88-vdW": [3.54, -3.05, -3.9, -4.79], "RPBE": [3.68, -2.91, -3.76, -4.65]}, "agreement": "The functionals agree on the sign at 300 °C, where they differ by up to 1.52 eV, or 46% of its mean size.", "by_other_methods": {"about": "Enthalpy at 298 K, partly from measurement. The gases and the solid's free atoms are in each method, in Gaussians, with rev-vdW-DF2's vibrations. The atoms condense by their elements' measured enthalpies of sublimation (CRC Handbook, 2000), and a compound forms from its elements in rev-vdW-DF2. It has no spin–orbit coupling, whose lowering of a heavy atom would put deposition further downhill. No rate or simulation uses it. Against the tabulated enthalpies of 12 reductions of gaseous halides and oxides by H₂, the mean absolute error was 0.46 eV (20% of the mean size) in ωB97M-V, 0.55 (23%) in ωB97M(2) and 0.35 (15%) in CCSD(T). So ωB97M-V missed our pass mark (0.5 eV and 15%). On the 26 reactions by which the slabs' methods were checked, the mean absolute error was 0.72 eV (21% of the mean size) in ωB97M-V, 0.85 (25%) in ωB97M(2) and 0.32 (9.4%) in CCSD(T). On the 3 that burn ligands, the mean absolute error was 1.68 eV (2.7% of the mean size) in ωB97M-V, 1.68 (2.7%) in ωB97M(2) and 0.32 (2.1%) in CCSD(T) (on the 1 that gave a value). No scored case had Rh or Ir. The double hybrid ωB97M(2) can break down on Ni and Co complexes: it gives 4.0 eV for Ni(CO)4 → Ni + 4 CO, over twice CCSD(T)'s 1.9. No scored case had Co.", "enthalpy_at_25_°C_eV": {"ωB97M-V": 2.65, "ωB97M(2)": 5.25}}}, "doses": [{"dose": "CoCp(CO)2", "sum": "CoCp(CO)2(g) + 2 O* → Co(s) + CCHCC* + 2 CO2(g) + 2 H2(g) + C*", "steps": [{"step": "CoCp(CO)2(g) → CoCp(CO)2*", "rev-vdW-DF2": [-2.57, 0.0, 3.8, 3.7, 3.7], "r²SCAN+rVV10": [-2.7, 0.0, 3.8, 3.7, 3.7], "optB88-vdW": [-2.45, 0.0, 3.8, 3.7, 3.7], "RPBE": [-0.46, 0.0, 2.6, 1.9, 1.4]}, {"step": "CoCp(CO)2* → CoCp(CO)* + CO*", "rev-vdW-DF2": [-0.28, 0.16, 11.4, 11.7, 11.9], "r²SCAN+rVV10": [-0.15, 0.21, 10.9, 11.3, 11.5], "optB88-vdW": [-0.33, 0.13, 11.7, 12.0, 12.1], "RPBE": [-0.56, 0.12, 11.9, 12.1, 12.2], "bonds_at_the_saddle": "Co–C 2.24 Å", "log10_prefactor": 13.1}, {"step": "CoCp(CO)* → Co(Cp)* + CO*", "rev-vdW-DF2": [0.2, 0.35, 9.2, 9.9, 10.4], "r²SCAN+rVV10": [0.2, 0.41, 8.5, 9.3, 9.9], "optB88-vdW": [0.16, 0.29, 9.8, 10.4, 10.8], "RPBE": [0.03, 0.27, 10.1, 10.6, 11.0], "bonds_at_the_saddle": "Co–C 2.51 Å", "log10_prefactor": 13.0}, {"step": "Co(Cp)* → Co* + (Cp)*", "rev-vdW-DF2": [0.11, 0.52, 7.3, 8.1, 8.6], "r²SCAN+rVV10": [0.1, 0.55, 7.0, 7.9, 8.5], "optB88-vdW": [0.24, 0.66, 5.8, 6.9, 7.6], "RPBE": [0.72, -0.3, 1.8, 3.3], "bonds_at_the_saddle": "Co–C 2.63 Å", "log10_prefactor": 12.6}, {"step": "(Cp)* → CHCHCHCHCH*", "rev-vdW-DF2": [0.26, 0.79, 4.8, 6.2, 7.1], "r²SCAN+rVV10": [0.16, 0.94, 3.3, 4.9, 6.0], "optB88-vdW": [0.36, 0.86, 4.1, 5.6, 6.6], "RPBE": [0.47, 0.93, 3.3, 4.9, 6.1], "bonds_at_the_saddle": "C–C 2.02 Å", "log10_prefactor": 13.1}, {"step": "CHCHCHCHCH* → CHCHCHCHC* + H*", "rev-vdW-DF2": [-0.18, 0.32, 10.5, 11.0, 11.4], "r²SCAN+rVV10": [0.11, 0.69, 6.6, 7.8, 8.6], "optB88-vdW": [-0.21, 0.32, 10.5, 11.0, 11.4], "RPBE": [-0.18, 0.37, 10.0, 10.6, 11.0], "bonds_at_the_saddle": "C–H 1.63 Å", "log10_prefactor": 13.9}, {"step": "CHCHCHCHC* → CHCHCCHC* + H*", "rev-vdW-DF2": [0.07, 0.57, 8.5, 9.3, 9.9], "r²SCAN+rVV10": [0.12, 0.66, 7.5, 8.5, 9.2], "optB88-vdW": [0.15, 0.66, 7.5, 8.5, 9.2], "RPBE": [0.22, 0.74, 6.7, 7.8, 8.6], "bonds_at_the_saddle": "C–H 1.63 Å", "log10_prefactor": 14.3}, {"step": "CHCHCCHC* → CHCCHC* + CH*", "rev-vdW-DF2": [0.11, 1.13, 1.8, 3.9, 5.3], "r²SCAN+rVV10": [0.35, 1.35, -0.5, 1.9, 3.6], "optB88-vdW": [0.16, 1.21, 1.0, 3.2, 4.7], "RPBE": [0.17, 1.21, 0.9, 3.1, 4.7], "bonds_at_the_saddle": "C–C 1.97 Å", "log10_prefactor": 13.8}, {"step": "CHCCHC* → CCHCC* + H*", "rev-vdW-DF2": [0.37, 1.17, 2.4, 4.4, 5.8], "r²SCAN+rVV10": [0.25, 1.31, 0.9, 3.1, 4.7], "optB88-vdW": [0.38, 1.19, 2.2, 4.2, 5.6], "RPBE": [0.41, 1.26, 1.5, 3.6, 5.1], "bonds_at_the_saddle": "C–H 1.69 Å", "log10_prefactor": 14.7}, {"step": "CO* + O* → CO2*", "times": "2", "rev-vdW-DF2": [1.2, 1.43, -2.2, 0.5, 2.4], "r²SCAN+rVV10": [1.07, 1.16, 0.7, 2.8, 4.4], "optB88-vdW": [1.15, 1.41, -2.0, 0.6, 2.5], "RPBE": [0.49, 1.3, -0.8, 1.6, 3.3], "bonds_at_the_saddle": "O–C 1.59 Å", "log10_prefactor": 13.0}, {"step": "CO2* → CO2(g)", "times": "2", "rev-vdW-DF2": [0.16, 0.16, 12.5, 12.6, 12.7], "r²SCAN+rVV10": [0.23, 0.23, 11.7, 12.0, 12.1], "optB88-vdW": [0.21, 0.21, 11.9, 12.1, 12.3], "RPBE": [-0.07, 0.0, 13.0, 13.1, 13.1], "log10_prefactor": 14.0}, {"step": "CH* → C* + H*", "rev-vdW-DF2": [0.28, 1.03, 3.3, 5.1, 6.3], "r²SCAN+rVV10": [0.4, 1.22, 1.3, 3.4, 4.9], "optB88-vdW": [0.33, 1.09, 2.7, 4.5, 5.9], "RPBE": [0.44, 1.2, 1.6, 3.6, 5.1], "bonds_at_the_saddle": "C–H 1.66 Å", "log10_prefactor": 14.2}, {"step": "2 H* → H2*, with no saddle by assumption", "times": "2", "note": "Many starts of H2* fell apart as they relaxed on the learned potential PET-MAD, so the simulation lets it split and rejoin with no saddle, beside any path that has one. DFT didn't test that.", "reaction_energy_eV": {"rev-vdW-DF2": 0.81, "r²SCAN+rVV10": 0.94, "optB88-vdW": 0.78, "RPBE": 0.78}}, {"step": "H2* → H2(g)", "times": "2", "rev-vdW-DF2": [0.29, 0.29, 11.6, 12.0, 12.3], "r²SCAN+rVV10": [0.34, 0.34, 11.0, 11.6, 11.9], "optB88-vdW": [0.22, 0.22, 12.4, 12.7, 12.9], "RPBE": [0.02, 0.02, 13.0, 13.1, 13.1], "log10_prefactor": 14.6}, {"step": "Co* → Co(s)", "reaction_energy_eV": {"rev-vdW-DF2": -1.03, "r²SCAN+rVV10": -0.95, "optB88-vdW": -0.98, "RPBE": -0.94}}]}, {"dose": "H2O", "sum": "CCHCC* + 12 H2O(g) + C* → 5 CO2(g) + 25/2 H2(g) + 2 O*", "steps": [{"step": "CCHCC* → CHC* + C2*", "rev-vdW-DF2": [0.23, 1.18, 1.1, 3.3, 4.8], "r²SCAN+rVV10": [0.07, 1.17, 1.2, 3.4, 4.9], "optB88-vdW": [0.24, 1.2, 0.9, 3.1, 4.6], "RPBE": [0.28, 1.25, 0.4, 2.7, 4.3], "bonds_at_the_saddle": "C–C 1.99 Å", "log10_prefactor": 13.7}, {"step": "H2O(g) → H2O*", "times": "12", "rev-vdW-DF2": [-0.44, 0.0, 5.3, 5.2, 5.2], "r²SCAN+rVV10": [-0.55, 0.0, 5.3, 5.2, 5.2], "optB88-vdW": [-0.45, 0.0, 5.3, 5.2, 5.2], "RPBE": [-0.05, 0.0, 3.3, 3.5, 3.6]}, {"step": "CHC* → CH* + C*", "rev-vdW-DF2": [0.49, 1.36, -1.0, 1.4, 3.2], "r²SCAN+rVV10": [1.84, -6.2, -2.9, -0.5], "optB88-vdW": [0.47, 1.36, -1.1, 1.3, 3.1], "RPBE": [0.66, 1.48, -2.4, 0.3, 2.2], "bonds_at_the_saddle": "C–C 1.91 Å", "log10_prefactor": 13.3}, {"step": "CCO* → CO* + C*", "rev-vdW-DF2": [-0.18, 0.66, 6.0, 7.2, 8.0], "r²SCAN+rVV10": [0.4, 1.04, 1.9, 3.8, 5.1], "optB88-vdW": [-0.12, 0.72, 5.4, 6.6, 7.5], "RPBE": [0.2, 0.88, 3.6, 5.2, 6.3], "bonds_at_the_saddle": "C–C 1.79 Å", "log10_prefactor": 12.9}, {"step": "CO2* → CO2(g)", "times": "5", "values": "as above"}, {"step": "HCO* → CO* + H*", "rev-vdW-DF2": [-1.08, 0.18, 11.8, 12.1, 12.3], "r²SCAN+rVV10": [-1.0, 0.28, 10.7, 11.2, 11.5], "optB88-vdW": [-1.05, 0.18, 11.8, 12.0, 12.3], "RPBE": [-1.19, 0.15, 12.1, 12.3, 12.5], "bonds_at_the_saddle": "C–H 1.12 Å", "log10_prefactor": 13.6}, {"step": "2 H* → H2*, with no saddle by assumption", "times": "25/2", "values": "as above"}, {"step": "H2* → H2(g)", "times": "25/2", "values": "as above"}, {"step": "C2* + O* → CCO*", "rev-vdW-DF2": [-0.07, 1.82, -6.0, -2.6, -0.3], "r²SCAN+rVV10": [0.1, 2.09, -8.9, -5.0, -2.3], "optB88-vdW": [-0.12, 1.86, -6.3, -2.9, -0.5], "RPBE": [-0.59, 1.84, -6.2, -2.8, -0.4], "bonds_at_the_saddle": "C–O 1.77 Å", "log10_prefactor": 13.4}, {"step": "H2O* + O* → 2 OH*", "times": "12", "rev-vdW-DF2": [-0.37, 0.29, 10.0, 10.3, 10.6], "r²SCAN+rVV10": [-0.84, 0.11, 11.9, 11.9, 11.9], "optB88-vdW": [-0.37, 0.28, 10.1, 10.4, 10.6], "RPBE": [-0.16, 0.4, 8.8, 9.4, 9.7], "bonds_at_the_saddle": "O–H 1.42 Å, H–O 1.09 Å", "log10_prefactor": 12.9}, {"step": "OH* → H* + O*", "times": "24", "rev-vdW-DF2": [-0.31, 1.0, 4.2, 5.7, 6.8], "r²SCAN+rVV10": [-0.12, 1.14, 2.7, 4.5, 5.8], "optB88-vdW": [-0.29, 1.06, 3.6, 5.2, 6.4], "RPBE": [-0.24, 1.03, 3.9, 5.5, 6.6], "bonds_at_the_saddle": "O–H 1.31 Å", "log10_prefactor": 14.6}, {"step": "CH* + O* → HCO*", "rev-vdW-DF2": [0.82, 1.47, -2.3, 0.4, 2.4], "r²SCAN+rVV10": [0.61, 1.36, -1.2, 1.3, 3.1], "optB88-vdW": [0.83, 1.5, -2.7, 0.1, 2.1], "RPBE": [0.67, 1.46, -2.2, 0.5, 2.4], "bonds_at_the_saddle": "C–O 1.78 Å", "log10_prefactor": 13.3}, {"step": "C* + O* → CO*", "times": "3", "rev-vdW-DF2": [-0.54, 1.74, -5.0, -1.8, 0.5], "r²SCAN+rVV10": [-0.79, 1.6, -3.5, -0.6, 1.5], "optB88-vdW": [-0.55, 1.76, -5.2, -1.9, 0.4], "RPBE": [-0.97, 1.66, -4.1, -1.0, 1.1], "bonds_at_the_saddle": "C–O 1.80 Å", "log10_prefactor": 13.5}, {"step": "CO* + O* → CO2*", "times": "5", "values": "as above"}]}]}, "competing_reactions": {"fastest_steps_of_each_reactant_and_ligand": {"CoCp(CO)2*": [{"step": "CoCp(CO)2* → CoCp(CO)* + CO*", "values": "as above"}, {"step": "CoCp(CO)2* → Co(cyclo[CCHCHCHCH])(CO)2* + H*", "rev-vdW-DF2": [-0.09, 0.84, 5.9, 7.3, 8.2], "r²SCAN+rVV10": [-0.01, 0.93, 5.1, 6.5, 7.6], "optB88-vdW": [0.01, 0.95, 4.8, 6.3, 7.4], "RPBE": [0.47, 1.12, 3.0, 4.9, 6.1], "bonds_at_the_saddle": "C–H 1.59 Å", "log10_prefactor": 14.7}, {"step": "CoCp(CO)2* → Co(CO)2* + (Cp)*", "note": "Its top isn't a converged saddle, but is held where a learned potential's was.", "rev-vdW-DF2": [-0.07, 1.1, 3.2, 4.6], "r²SCAN+rVV10": [0.06, 1.29, 0.4, 2.6, 4.2], "optB88-vdW": [-0.01, 1.28, 0.5, 2.7, 4.3], "RPBE": [0.21, 1.73, -4.3, -1.2, 0.9], "log10_prefactor": 13.9}, {"step": "CoCp(CO)2* → CoCp(CO)2(g)", "rev-vdW-DF2": [2.57, 2.57, -8.3, -3.6, -0.3], "r²SCAN+rVV10": [2.7, 2.7, -9.7, -4.7, -1.3], "optB88-vdW": [2.45, 2.45, -7.0, -2.5, 0.6], "RPBE": [0.46, 0.46, 13.0, 13.1, 13.1], "log10_prefactor": 19.0}], "H2O*": [{"step": "H2O* → H2O(g)", "rev-vdW-DF2": [0.44, 0.44, 10.8, 11.4, 11.8], "r²SCAN+rVV10": [0.55, 0.55, 9.6, 10.4, 11.0], "optB88-vdW": [0.45, 0.45, 10.7, 11.3, 11.7], "RPBE": [0.05, 0.05, 13.0, 13.1, 13.1], "log10_prefactor": 15.3}, {"step": "H2O* + O* → 2 OH*", "values": "as above"}, {"step": "H2O* → OH* + H*", "rev-vdW-DF2": [-0.68, 0.9, 4.8, 6.1, 7.0], "r²SCAN+rVV10": [-0.96, 0.87, 5.1, 6.3, 7.2], "optB88-vdW": [-0.66, 0.94, 4.3, 5.7, 6.7], "RPBE": [-0.4, 1.08, 2.8, 4.5, 5.6], "bonds_at_the_saddle": "O–H 1.33 Å", "log10_prefactor": 14.0}], "(Cp)*": [{"step": "(Cp)* → CHCHCHCHCH*", "values": "as above"}, {"step": "(Cp)* → cyclo[CCHCHCHCH]* + H*", "rev-vdW-DF2": [0.62, 1.12, 3.0, 4.9, 6.2], "r²SCAN+rVV10": [0.69, 1.36, 0.4, 2.7, 4.4], "optB88-vdW": [0.66, 1.16, 2.5, 4.5, 5.8], "RPBE": [0.69, 1.21, 2.0, 4.0, 5.5], "bonds_at_the_saddle": "C–H 1.81 Å", "log10_prefactor": 14.7}], "CO*": [{"step": "CO* → CO(g)", "rev-vdW-DF2": [1.79, 1.79, -2.8, 0.4, 2.6], "r²SCAN+rVV10": [1.69, 1.69, -1.8, 1.2, 3.3], "optB88-vdW": [1.71, 1.71, -2.0, 1.0, 3.2], "RPBE": [1.22, 1.22, 3.2, 5.3, 6.8], "log10_prefactor": 16.1}, {"step": "CO* → C* + O*", "rev-vdW-DF2": [0.54, 2.28, -11.9, -7.7, -4.8], "r²SCAN+rVV10": [0.79, 2.39, -13.0, -8.7, -5.6], "optB88-vdW": [0.55, 2.31, -12.1, -7.9, -5.0], "RPBE": [0.97, 2.62, -15.5, -10.7, -7.3], "bonds_at_the_saddle": "C–O 1.80 Å", "log10_prefactor": 12.4}]}, "the_precursor_alone": {"about": "One dose and purge of the precursor on the clean face at 400 °C, in rev-vdW-DF2's simulation.", "gases_given_off_less_taken_up_per_nm2": {"CO(g)": 6.7, "H2(g)": 6.7, "CoCp(CO)2(g)": -3.4, "C2H2(g)": 0.14, "CpH(g)": 0.016}, "left_on_each_nm2": {"C*": 4.0, "CCHCC*": 3.1}, "one_of_its_routes": "CoCp(CO)2(g) → Co(s) + CCHCC* + 2 CO(g) + 2 H2(g) + C*", "steps": [{"step": "CoCp(CO)2(g) → CoCp(CO)2*", "values": "as above"}, {"step": "CoCp(CO)2* → CoCp(CO)* + CO*", "values": "as above"}, {"step": "CoCp(CO)* → Co(Cp)* + CO*", "values": "as above"}, {"step": "Co(Cp)* → Co* + (Cp)*", "values": "as above"}, {"step": "(Cp)* → CHCHCHCHCH*", "values": "as above"}, {"step": "CHCHCHCHCH* → CHCHCHCHC* + H*", "values": "as above"}, {"step": "CHCHCHCHC* → CHCHCCHC* + H*", "values": "as above"}, {"step": "CHCHCCHC* → CHCCHC* + CH*", "values": "as above"}, {"step": "CHCCHC* → CCHCC* + H*", "values": "as above"}, {"step": "CO* → CO(g)", "times": "2", "values": "as above"}, {"step": "CH* → C* + H*", "values": "as above"}, {"step": "2 H* → H2*, with no saddle by assumption", "times": "2", "values": "as above"}, {"step": "H2* → H2(g)", "times": "2", "values": "as above"}, {"step": "Co* → Co(s)", "values": "as above"}]}, "by_thermodynamics": {"about": "Each reactant's most favourable overall reaction by itself or with the film, whatever its rate, among the calculated solids and this network's gases, by rev-vdW-DF2's free energy at 300 °C.", "CoCp(CO)2": {"reaction": "CoCp(CO)2(g) → Co(s) + 19/4 C(s) + CO2(g) + 5/4 CH4(g)", "electronic energy, and free energy at 200, 300 and 400 °C with each gas at 1 bar, in eV": {"rev-vdW-DF2": [-3.09, -3.58, -3.67, -3.76], "r²SCAN+rVV10": [-3.39, -3.88, -3.97, -4.06], "optB88-vdW": [-3.12, -3.61, -3.7, -3.79], "RPBE": [-2.35, -2.84, -2.94, -3.02]}, "agreement": "The functionals agree on the sign at 300 °C, where they differ by up to 1.03 eV, or 29% of its mean size."}, "H2O": "none"}, "decomposition_in_the_gas": {"method": "Single points in Gaussian bases in our DFT code, on PBE0-D3(BJ) structures, for the single steps that a search with the learned potential OrbMol-v2 found likeliest. Saddles have transition-state theory's rates, and bonds that break without one a ceiling, from rejoining at every collision. The rates are for 10 Pa of the vapour in 100 Pa of N2, and are forward ones alone, so less is lost where the products rejoin. Surfaces, chains and routes of several steps aren't counted, and can be far faster. Against 5 measured rates of silanes' and aluminium alkyls' eliminations at high pressure, the rates were off by a mean factor of 18.1 in ωB97M-V, 19.8 in PBE0-D3(BJ) and 86.0 in r²SCAN-D4. As free-energy barriers, in ωB97M-V, 8 differences between them of over 0.2 eV (0.68 on average) were 29% off, and 100% had the right sign. So ωB97M-V missed our pass mark (tenfold, with differences under 50% off and 85% right in sign). No transition metal's rate was checked, nor the slowing at low pressure. These rates aren't in the simulation.", "CoCp(CO)2": {"fastest_at_400_°C": "CoCp(CO)2 → CoCp(CO) + CO", "doubts": ["Some of these results are doubtful; see the notes after them."], "log10 of a ceiling on the calculated channels' forward rate per second at 200, 300 and 400 °C": {"ωB97M-V": [4.1, 5.4, 6.0], "PBE0-D3(BJ)": [2.8, 4.5, 5.5], "r²SCAN-D4": [-2.6, 1.0, 3.4], "ωB97M(2)": [-14.5, -8.8, -4.8], "CCSD(T)": [-1.1, 2.2, 4.2]}, "notes_on_the_results": {"doubts": ["The fastest channel, CoCp(CO)2 → CoCp(CO) + CO, needs a change of spin, so its real rate may be lower by many powers of ten.", "ωB97M-V's energy of CoCp(CO)2 → CoCp(CO) + CO is 66 kJ/mol below CCSD(T)'s 187 (both electronic), so the main value is unsure.", "The energy of CoCp(CO)2 → CoCp(CO) + CO by ωB97M(2) lies 108 kJ/mol outside the other functionals' 121 to 201 (all electronic). Either side may be wrong."]}}, "H2O": {"fastest_at_400_°C": "H2O → OH + H", "log10 of a ceiling on the calculated channels' forward rate per second at 200, 300 and 400 °C": {"ωB97M-V": [-45.4, -36.0, -29.4], "PBE0-D3(BJ)": [-44.1, -35.0, -28.5], "r²SCAN-D4": [-44.1, -34.9, -28.5], "ωB97M(2)": [-45.7, -36.3, -29.6], "CCSD(T)": [-45.7, -36.3, -29.6]}}}}, "simulated_growth": {"about": "Simulated every 25 °C. Growth is the metal's atoms a nm² in the last cycle, and counts from 0.15. It's unlimited, as in chemical vapour deposition, if it's over 30 or if a dose of the precursor by itself still deposits over a quarter as much after 200 to 1,900 s of it, on the shared steps, which lack any traps or routes that this cycle's add. That deposit may then still be changing, by tenfold or more. What one reactant deposits otherwise is named at about that share, and etching is a net loss of the metal. Such rates assume an endless supply of gas. Self-limited growth needn't be saturated, since the cycle may clear the residues that stop a reactant by itself. A window is where growth is self-limited, the metal's share of the deposit is within 9 at.% of the film's, the precursor doesn't go on depositing with its residues, and no foreign solid is named. One is named only if it's favoured at the end of every dose (in unlimited growth, of the precursor's), among the elements and the incomplete set of compounds, nearly all binary, that were calculated. The face also has to hold over one atom a nm² of each of its foreign elements, even if only in whole ligands, so a solid may be favoured within a window too. Of several, the one that gains most for each of its atoms is named, though another may be more stable. Where the cycles swing, and no solid passes that test in all of them, one that passes it in over half of them is named. All four functionals put every checked deposition from a halide, a carbonyl or RuO4 too far uphill, by about half of its enthalpy's mean size, so a lack of growth, or etching, may be false even where they agree.", "doubt": "With no Hubbard U, rev-vdW-DF2 forms CoO from its elements with a static energy of -1.58 eV, 32% less in size than r²SCAN+rVV10's -2.33, so it may miss an oxide. The precursor's carbon has no sink in the model's main runs, so any that stays shuts the face, and limits the growth by assumption. A lack of deposition by the precursor alone, or a window's upper end, is therefore no sign that it's stable. In the other limit, if its carbon can also become graphite with no barrier, which may be too easy, the precursor alone first goes on depositing at 225 °C in rev-vdW-DF2. Only bare C atoms and chains become graphite, so any other fragments can jam the face, and delay that by over 100 K. At 275 °C in optB88-vdW the cycles don't settle, but swing, and their mean is given. Such swings need the model's uniform layer, and may not be real. Whether rev-vdW-DF2 has a window rests on which adsorbates are assumed to crowd each other.", "rev-vdW-DF2": {"outcomes": {"50 to 200 °C": "no growth of Co, with solid C favoured", "225 to 250 °C": "self-limited growth, with solid C favoured", "275 to 650 °C": "self-limited growth"}, "°C": [100, 150, 200, 250, 300, 350, 400], "Co in a cycle": [0, 0, 0, 2.9, 3.5, 3.7, 3.7], "Co from the precursor alone, with no sink for its carbon": [0, 0, 0, 0, 0, 0, 0], "Co from the precursor alone, if its residues can form solids, and its carbon graphite, with no barrier": [0, 0, 0.018, 4.1, 6.5, 16, 150], "where_the_layer_swings_from_cycle_to_cycle_so_that_the_last_ones'_mean_is_given": "250 °C", "C left in broken ligands by its first dose": [9.5, 17, 17, 17, 16, 16, 16], "at_200_°C_where_the_cycles_give_no_growth": {"left_on_each_nm2": {"O*": 12, "CCHCC*": 4.0, "CHCCHC*": 0.26}, "most_limiting_step": "CCHCC* → CHC* + C2*, in the dose and purge of H2O. Its barrier on the bare face is 1.18 eV. Made ten times faster both ways, it raises the growth a few cycles later from 0.0015 to 0.0023, the most of 1 tried that pile up no residue. Over the last 20 of 200 more cycles the mean growth is 0.0025 with that haste, and 0.0011 without."}}, "r²SCAN+rVV10": {"outcomes": {"50 to 125 °C": "self-limited growth, with solid C favoured", "150 to 250 °C": "no growth of Co, with solid C favoured", "275 to 300 °C": "self-limited growth, with solid C favoured", "325 to 650 °C": "self-limited growth"}, "°C": [100, 150, 200, 250, 300, 350, 400], "Co in a cycle": [1.6, 0, 0, 0.075, 4.2, 4.3, 3.7], "Co from the precursor alone, with no sink for its carbon": [0, 0, 0, 0, 0, 0, 0], "Co from the precursor alone, if its residues can form solids, and its carbon graphite, with no barrier": [0, 0, 0, 0.029, 6.4, 10, 55], "C left in broken ligands by its first dose": [11, 18, 18, 18, 17, 17, 17]}, "optB88-vdW": {"outcomes": {"50 to 225 °C": "no growth of Co, with solid C favoured", "250 °C": "self-limited growth, with solid C favoured", "275 °C": "self-limited growth", "300 °C": "self-limited growth, with solid Co3O4 favoured", "325 to 650 °C": "self-limited growth"}, "°C": [100, 150, 200, 250, 300, 350, 400], "Co in a cycle": [0, 0, 0, 0.98, 3.5, 3.8, 3.9], "Co from the precursor alone, with no sink for its carbon": [0, 0, 0, 0, 0, 0, 0], "Co from the precursor alone, if its residues can form solids, and its carbon graphite, with no barrier": [0, 0, 0, 0.14, 4.4, 17, 150], "where_the_layer_swings_from_cycle_to_cycle_so_that_the_last_ones'_mean_is_given": "275 °C", "C left in broken ligands by its first dose": [10, 17, 17, 17, 17, 16, 16], "at_225_°C_where_the_cycles_give_no_growth": {"left_on_each_nm2": {"O*": 11, "CCHCC*": 2.3, "CCHCHCHC*": 1.5, "C*": 0.057}, "most_limiting_step": "CHC* → C2* + H*, in the dose and purge of H2O. Its barrier on the bare face is 1.25 eV. Made ten times faster both ways, it raises the growth a few cycles later from 0.021 to 0.049, the most of 27 tried that pile up no residue. Over the last 20 of 200 more cycles the mean growth is 0.031 with that haste, and 0.015 without."}}, "RPBE": {"outcomes": {"50 °C": "no growth of Co", "75 to 325 °C": "no growth of Co, with solid C favoured", "350 to 400 °C": "self-limited growth, with solid C favoured", "425 to 450 °C": "self-limited growth", "475 to 500 °C": "no growth of Co, with solid C favoured", "525 to 650 °C": "self-limited growth, with solid C favoured"}, "°C": [100, 150, 200, 250, 300, 350, 400], "Co in a cycle": [0.0098, 0.011, 0.011, 0.019, 0.059, 0.31, 1.7], "Co from the precursor alone, with no sink for its carbon": [0, 0.023, 0.014, 0.015, 0, 0, 0], "Co from the precursor alone, if its residues can form solids, and its carbon graphite, with no barrier": [0, 0.023, 0.014, 0.079, 0.82, 3.6, 32], "earlier_cycles_that_did_grow_where_the_last_doesn't,_if_ten_or_more": {"325 °C": 10}, "C left in broken ligands by its first dose": [0.02, 1.2, 10, 8.2, 7.4, 8.8, 9.8], "at_325_°C_where_the_cycles_give_no_growth": {"left_on_each_nm2": {"O*": 4.7, "CCHCC*": 2.9, "C*": 1.3, "C2*": 0.39}, "most_limiting_step": "H2O* + O* → 2 OH*, in the dose and purge of H2O. Its barrier on the bare face is 0.40 eV. Made ten times faster both ways, it raises the growth a few cycles later from 0.11 to 0.51, the most of 22 tried that pile up no residue. Over the last 20 of 200 more cycles the mean growth is 0.53 with that haste, and 0.11 without."}}, "rev-vdW-DF2, if every adsorbate crowds every other": {"50 to 650 °C": "no growth of Co, with solid C favoured"}}, "one_simulated_cycle": {"about": "Cycle 3 of rev-vdW-DF2's simulation at 350 °C, on each nm². Only the largest amounts are given.", "doses": [{"dose": "CoCp(CO)2", "gases_given_off_less_taken_up": {"H2(g)": 7.4, "CO2(g)": 5.5, "CoCp(CO)2(g)": -3.7, "CO(g)": 3.5, "C2H2(g)": 0.13, "H2O(g)": 0.082, "CpH(g)": 0.029}, "left_after_its_purge": {"O*": 4.7, "C*": 4.6, "CCHCC*": 2.9}}, {"dose": "H2O", "gases_given_off_less_taken_up": {"H2(g)": 41, "H2O(g)": -39, "CO2(g)": 16, "CO(g)": 0.46}, "left_after_its_purge": {"O*": 12}}]}, "simulated_window_up_to_400_°C": {"rev-vdW-DF2": "275 to 400 °C", "r²SCAN+rVV10": "325 to 400 °C", "optB88-vdW": "275 and 325 to 400 °C", "RPBE": "none", "agreement": "The functionals disagree on whether there is one.", "rev-vdW-DF2, if every adsorbate crowds every other": "none", "what the precursor's own deposition leaves of each window if its carbon can also become graphite with no barrier": {"rev-vdW-DF2": "none", "r²SCAN+rVV10": "none", "optB88-vdW": "none"}, "caveat": "Within rev-vdW-DF2's window, a long dose of the precursor by itself favours solid C. It might go on decomposing on that solid, which the model can't show, so a real window may end far lower.", "solids_within_a_cycle": "At 350 °C rev-vdW-DF2 favours solid C after CoCp(CO)2, by 0.97 eV an atom; and Co3O4 after H2O, by 0.29 eV an atom. The model keeps such atoms on top, for another dose to remove, so a real film may be less pure, or that solid.", "self-limited growth, without the window's other conditions": {"rev-vdW-DF2": "225 to 400 °C", "r²SCAN+rVV10": "50 to 125 and 275 to 400 °C", "optB88-vdW": "250 to 400 °C", "RPBE": "350 to 400 °C"}}}